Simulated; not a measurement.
{"step": "CH3NCH2* → CH2NCH2* + H*", "face": "PtSi(011)", "about": "Part of a network of reactions for the thermal atomic layer deposition of PtSi on itself. The slab was cut from the crystal at rev-vdW-DF2's lattice (a = 5.657, b = 3.626, c = 5.967 Å), and is 8.2 Å thick, with its lowest 50% of atoms held and Si outermost. In rev-vdW-DF2 it had the lowest surface energy of 37 endings of 9 low-index faces that aren't polar, each in its smallest cell, at chemical potentials midway between those of the film's equilibria with its two neighbouring solids. In rev-vdW-DF2's tests of this slab with Cl, CO and an adatom, a finer k-mesh than the energies' moved an energy of adsorption by up to 0.02 eV (1.4%), and more held layers by 0.11 eV (9.7%), where the percentages are of those energies' mean size.", "method": "Plane-wave PAW DFT in our DFT code. rev-vdW-DF2 made the structures and vibrations, from starts that learned potentials proposed, and r²SCAN+rVV10, optB88-vdW and RPBE are single points on those structures. optB88-vdW is close kin to rev-vdW-DF2, so their agreement shows little, and RPBE has no dispersion, so it binds large fragments too weakly. A star marks what is adsorbed. Each fragment is alone in its cell on a clean face, where a film that grows is crowded and rough. Energies are electronic, with no zero-point energy unless they say so. The slab is Pt48Si48, with its lowest 48 atoms held, in a cell of 1.58 nm² by 25 Å, with a dipole correction. Its k-mesh is 2×2 shifted for structures and 2×2 shifted for energies, which are extrapolated from a Gaussian smearing of 0.2 eV. Each energy had a search for lower electronic states. rev-vdW-DF2's also tested for a magnet, and the other methods have spin only where it found one. Wavenumbers are with the slab held still, so by the reduced mass the stretch of a bond to one of its atoms is too low, by up to about half where that atom is much the lighter. Reactants and products are each at their lowest found, and apart, from runs that aren't among those timed here. Free molecules and solids were relaxed in rev-vdW-DF2 too, in cells and meshes of their own, and each method has one cutoff for them and the slab. Atoms count as bonded within 1.22 times the sum of their covalent radii plus 0.1 Å, and hollows of different stacking aren't told apart.", "search": "The learned potential PET-MAD began 18 scans and 40 guesses with the bonds half made, and refined the lowest, which it also tried at 24 other places. Another learned potential climbed from 32 copies of the lowest tops. DFT tried 3 of the lowest paths, and a lower one may exist. Moves between sites and conformers are taken to be faster than the step. One calculator jumped between all these structures, which is the likely cause of any warning on its trajectory's energy.", "known_errors": ["Against 15 barriers of small molecules on Ru, Rh, Ir and NiAl, derived from measurements (three are those of functionals that match molecular beams, one of them RPBE), the mean absolute error was 0.41 eV (46% of the mean size) in rev-vdW-DF2, 0.50 (55%) in r²SCAN+rVV10, 0.35 (39%) in optB88-vdW and 0.16 (18%) in RPBE. On average rev-vdW-DF2 put the 7 from the gas 0.56 eV (77%) too low, the 5 splittings on the surface 0.29 eV (31%) too low and the 3 recombinations 0.28 eV (22%) too high. In rev-vdW-DF2, 29 differences between them of over 0.2 eV (0.87 on average) were 58% off, and 86% had the right sign. So rev-vdW-DF2 missed our pass mark (0.2 eV and 25%, with differences under 50% off and 85% right in sign). RPBE met it. Trends between faces are barely tested. No measured case had a halogen, a precursor or a large ligand, or was on Mo or a silicide.", "A random 162 steps were searched again on PET-MAD alone, about three times as hard and from another seed. In rev-vdW-DF2 its top was over 0.1 eV lower (about 14% of a typical barrier) in 24, and that much higher in 11. Only 10 of the lower ones were converged saddles that lead to the products, and those were at most 0.5 eV lower.", "As a test of the program alone, VASP made r²SCAN+rVV10 single points on the same structures for 1099 steps of smaller fragments without spin. Its barriers differed from our DFT code's by a mean 0.004 eV (0.6% of their mean size), and by at most 0.03."], "outcome": "The top is a saddle that was converged on DFT's forces, with a negative curvature along its mode. DFT relaxations from its two sides gave the structures before and after it. Those could stop at 0.05 eV/Å, so either may be a shelf and no true minimum.", "top_above_the_reactants_eV": {"rev-vdW-DF2": 1.15, "r²SCAN+rVV10": 1.26, "optB88-vdW": 1.19, "RPBE": 1.41, "range": "0.26 eV, 21% of their mean size (0.11 eV without RPBE)"}, "top_above_the_free_molecule_eV": {"rev-vdW-DF2": -0.81, "r²SCAN+rVV10": -1.03, "optB88-vdW": -0.78, "RPBE": 0.09, "range": "1.12 eV, 165% of their mean size (0.25 eV without RPBE)", "signs": "differ, but only by RPBE's"}, "reaction_energy_eV": {"rev-vdW-DF2": 0.37, "r²SCAN+rVV10": 0.31, "optB88-vdW": 0.39, "RPBE": 0.39, "range": "0.08 eV, 22% of their mean size (0.08 eV without RPBE)", "signs": "agree"}, "rates": {"about": "By transition-state theory, at kT/h over the highest in free energy of the top and the two sides, with no tunnelling, diffusion or count of equivalent paths. Where two fragments meet, a constant is per site, and is to be multiplied by both coverages. The adsorbate's atoms vibrate harmonically on a rigid slab, with imaginary modes and those under 50 cm⁻¹ raised to that, which understates the entropy of what is loosely bound.", "°C": [200, 300, 400], "forward": {"rev-vdW-DF2_zero_point_change_to_the_top_eV": -0.14, "rev-vdW-DF2_prefactor_over_the_top_at_300_°C_per_s": "6.8e+11", "log10_rate_constant_per_s": {"rev-vdW-DF2": [1.0, 2.9, 4.3], "r²SCAN+rVV10": [-0.1, 2.0, 3.5], "optB88-vdW": [0.5, 2.5, 3.9], "RPBE": [-1.7, 0.7, 2.4], "range": [2.7, 2.2, 1.9], "range_without_RPBE": [1.1, 0.9, 0.8]}}, "backward": {"rev-vdW-DF2_zero_point_change_to_the_top_eV": -0.04, "rev-vdW-DF2_prefactor_over_the_top_at_300_°C_per_s": "1.1e+12", "log10_rate_constant_per_s": {"rev-vdW-DF2": [4.1, 5.5, 6.5], "r²SCAN+rVV10": [2.3, 4.0, 5.2], "optB88-vdW": [3.9, 5.3, 6.3], "RPBE": [1.7, 3.5, 4.7], "range": [2.4, 2.0, 1.8], "range_without_RPBE": [1.8, 1.5, 1.3]}}, "from_the_gas": {"about": "Of an ideal gas that is trapped at every collision, and then either leaves or takes this step, on 15 sites a nm².", "collisions_per_site_and_s_at_10_Pa": [12000.0, 11000.0, 10000.0], "log10_chance_per_collision": {"rev-vdW-DF2": [0.0, 0.0, 0.0], "r²SCAN+rVV10": [0.0, 0.0, 0.0], "optB88-vdW": [0.0, 0.0, -0.1], "RPBE": [-6.0, -5.9, -5.8], "range": [6.0, 5.9, 5.8], "range_without_RPBE": [0.0, 0.0, 0.1]}}}, "in_rev-vdW-DF2": {"apart": {"CH3NCH2*": "C to 1 Si; N to 1 Si", "CH2NCH2*": "N to 1 Si; C to 1 Si", "H*": "H to 1 Si"}, "along_the_path": {"before": {"eV_against_the_top_on_the_structures_mesh": -1.15, "parting_C5–H6_Å": 1.11, "bonded": "C to 1 Si; N to 1 Si"}, "top": {"eV_against_the_top_on_the_structures_mesh": 0.0, "parting_C5–H6_Å": 1.98, "bonded": "C to 1 Si; N to 1 Si; H to 1 Pt"}, "after": {"eV_against_the_top_on_the_structures_mesh": -0.02, "parting_C5–H6_Å": 2.57, "bonded": "C to 1 Si; N to 1 Si; H to 1 Pt"}}, "at_the_top": {"bonds_to_the_slab_Å": {"C1–Si(s)": [1.99], "N4–Si(s)": [1.88], "H6–Pt(s)": [1.69]}, "own_bonds_Å": {"C1–H2": 1.1, "C1–H3": 1.1, "C1–N4": 1.49, "N4–C5": 1.32, "C5–H7": 1.09, "C5–H8": 1.09}, "bader_charge_e": -0.94, "bader_charges_e": {"C1": -0.27, "H2": 0.04, "H3": 0.05, "N4": -1.37, "C5": 0.54, "H6": -0.1, "H7": 0.09, "H8": 0.08}, "work_function_eV": {"clean": 5.07, "with_it": 4.43}, "d_band_centre_of_the_bonded_atoms_when_clean_eV": -3.52, "largest_move_of_a_slab_atom_Å": 0.35, "wavenumbers_cm-1": "102i 147 199 309 368 428 511 590 606 706 743 804 847 1120 1144 1220 1341 1396 1465 1566 2951 3012 3029 3144", "structure_Å": "C1 0.00 0.00 1.67; H2 0.89 0.18 2.29; H3 -0.90 0.32 2.22; N4 -0.10 -1.46 1.40; C5 0.70 -2.31 2.00; H6 2.20 -2.64 0.74; H7 0.56 -3.38 1.81; H8 1.34 -1.99 2.82; Si(s) 0.13 0.96 -0.06; Si(s) -0.99 -2.00 -0.16; Pt(s) 3.00 -2.97 -0.71"}}, "notes": ["No barrier was sought between the gas and its adsorbed state."], "run_times": ["a search for a fragment's poses with the learned potential PET-MAD (104 atoms): 662 s on 16 vCPUs (AMD EPYC).", "a search for a step's saddles with the learned potential PET-MAD (104 atoms): 2,248 s on 16 vCPUs (Intel Xeon).", "rev-vdW-DF2 search for a saddle and its ends in our DFT code, with the learned potential PET-MAD choosing the steps, 2 runs (104 atoms): 738 to 1,391 s each on 16 vCPUs (Intel Xeon).", "rev-vdW-DF2 relaxation of a slab in our DFT code (96 atoms): 43 s on 16 vCPUs (AMD EPYC).", "rev-vdW-DF2 single point on a slab in our DFT code, with a search for lower electronic states, 3 runs (96 to 104 atoms): 25 to 381 s each on 16 vCPUs (AMD EPYC, Intel Xeon).", "r²SCAN+rVV10 single point on a slab in our DFT code, with a search for lower electronic states, 2 runs (96 to 104 atoms): 137 to 161 s each on 16 vCPUs (AMD EPYC).", "optB88-vdW single point on a slab in our DFT code, with a search for lower electronic states, 2 runs (96 to 104 atoms): 42 to 57 s each on 16 vCPUs (AMD EPYC).", "RPBE single point on a slab in our DFT code, with a search for lower electronic states, 2 runs (96 to 104 atoms): 25 to 65 s each on 16 vCPUs (AMD EPYC, Intel Xeon).", "searches for saddles and their ends with a learned potential, and not DFT (104 atoms): 35 s on one shared H100.", "rev-vdW-DF2 force constants of an adsorbate by finite differences in our DFT code, 2 runs (104 atoms): 797 to 2,288 s each on 16 vCPUs (Intel Xeon)."]}